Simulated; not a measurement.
{"formula": "LaAgOSe", "space_group": "P4/nmm", "property": "spin–orbit splittings at the band edges", "method": {"name": "r²SCAN with spin–orbit coupling", "program": "dft", "known_error": "In our tests on 11 semiconductors with no atom heavier than tellurium, r²SCAN's split-off energies were typically 5% under the measured ones (in Carrier and Wei, arXiv:cond-mat/0403409), while its gaps are usually too narrow, and its spin splittings have had only one test against measurement (Sakano et al., arXiv:1205.3005)."}, "notes": ["The bands, and so the gap, were made self-consistent with spin–orbit coupling, with no atom moved.", "The crystal has an inversion, which with time reversal keeps every level twofold, so no band's spins are split.", "The remaining notes are on the crystal's structure and ground state.", "r²SCAN puts Cu's and Ag's filled d levels too high, so such a compound's gap is typically 0.6 to 1.1 eV too narrow, and can close."], "values": {"r²SCAN_gap_without_the_coupling_eV": 1.67, "r²SCAN_gap_with_the_coupling_eV": 1.58, "valence_top_at": "Γ", "conduction_bottom_at": "Γ", "valence_spin_splitting_meV": 0, "valence_spin_splitting_coefficient_α_eV_Å": 0, "conduction_spin_splitting_meV": 0, "conduction_spin_splitting_coefficient_α_eV_Å": 0}, "structure": {"origin_choice": 2, "cell": {"a": 4.129, "c": 9.42}, "sites": [["Ag", "2a", 0.75, 0.25, 0], ["La", "2c", 0.25, 0.25, 0.3718], ["O", "2b", 0.75, 0.25, 0.5], ["Se", "2c", 0.25, 0.25, 0.8036]], "relaxed_in": "r²SCAN", "starting_structure": "a calculated one from the Open Quantum Materials Database"}, "ground_state": {"method": "r²SCAN", "program": "dft", "energy_above_hull_meV_per_atom": 0, "magnetic_order": "none"}, "notes_on_the_results": {"notes": ["Without the coupling, neither edge is a threefold level that lies clear of the other bands, so no split-off energy is given.", "The remaining notes are on the crystal's structure and ground state.", "The crystal's relaxation began in space group Pcca with 16 atoms in the primitive cell, and ended within 0.03 Å of the higher symmetry of space group P4/nmm."]}, "run_times": {"this_property": ["r²SCAN+SOC single point with band energies (8 atoms, 64 k-points, with a search for the band edges over many further k-points): 10 s on 16 vCPUs (AMD EPYC)."]}}